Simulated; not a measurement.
{"formula": "K4La3YS8", "space_group": "R-3m", "property": "Bader charges", "method": {"name": "r²SCAN+rVV10, with Bader's analysis of the density", "program": "our DFT code", "known_error": "In our tests on over 100 crystals, our DFT code's and VASP's mean charges of an element differed by 0.01 e in the median, and by about 0.3 e at most, in perchlorates, where our DFT code's match a calculation with all the electrons."}, "notes": ["A Bader charge is not an oxidation state: in a salt it's usually smaller, and in an alloy it also counts how the atoms share the space.", "Our own script averages the atoms' charges, and gives any maximum of the density on a bond between two like atoms of a non-metal or metalloid to those atoms.", "The remaining notes are on the crystal's structure and ground state.", "The gap in r²SCAN+rVV10 is typically 20 to 30% too narrow, by our tests."], "values": {"mean_charges_e": {"K": 0.81, "La": 1.92, "Y": 2.05, "S": -1.38}, "mean_basin_volumes_Å3": {"K": 21.3, "La": 21.3, "Y": 15.1, "S": 35.3}}, "structure": {"cell": {"a": 8.422, "c": 21.788}, "sites": [["K", "3a", 0, 0, 0], ["K", "9e", 0.5, 0, 0], ["La", "9d", 0.5, 0, 0.5], ["Y", "3b", 0, 0, 0.5], ["S", "6c", 0, 0, 0.2379], ["S", "18h", 0.1611, 0.8389, 0.5696]], "relaxed_in": "r²SCAN+rVV10", "starting_structure": "a calculated one from the Alexandria database"}, "ground_state": {"method": "r²SCAN+rVV10", "program": "our DFT code", "energy_above_hull_meV_per_atom": 8, "magnetic_order": "none"}, "run_times": {"this_property": ["Our DFT code, r²SCAN+rVV10 single point with Bader charges (16 atoms, 108 k-points): 56 s on 4 vCPUs (Intel Xeon)."]}}